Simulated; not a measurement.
{"molecule": "SnH2(CF3)", "what": "The cross section and rate for the ionisation of dihydrido(trifluoromethyl)tin by electrons, with its polarisability, in the gas", "formula": "CH2F3Sn", "ligands": {"CF3": "trifluoromethyl"}, "about": "Each species is calculated as one molecule in vacuum, in its lowest form found. Molecules are chosen to fill series, and some have never been made.", "series": ["The ions of MH2(CF3), in the gas", "The ions of SnH2X, in the gas", "The ions of SnHₙ(CF3), in the gas"], "method": {"structure": "The lowest form found of the neutral, a doublet, from starts that the learned potential OrbMol-v2 proposed. It was relaxed in ωB97X-D3(BJ), in PySCF.", "cross_section": "The binary-encounter-Bethe (BEB) model of Kim and Rudd (Phys. Rev. A 50, 3954), a formula with no fitted constant, on the binding and kinetic energies of Hartree–Fock orbitals from PySCF 2.15.1. Those are in def2-TZVP. The level with the largest share (94%) of the orbital that ωB97X-D3(BJ)'s ion lacks is moved to ωB97M-V's vertical ionisation energy, as is any that lies above that, and the others keep Hartree–Fock's energies, which are often too deep. The rates depend strongly on those levels, so they're rougher than the peak. It's the total over all the ions that a collision gives, but leaves out excitation followed by autoionisation. Orbitals of like energies are listed together. Atoms beyond Ne have that basis uncontracted, and SBKJC core potentials, after Huo and Kim (Chem. Phys. Lett. 319, 576). Ionisation from those cores is left out.", "on_G₀W₀'s_levels": "The same sum, on ωB97X-D3(BJ)'s orbitals in that basis, with their binding energies from PySCF's G₀W₀ (density-fitted, by analytic continuation), and with no level moved. Each estimates a band of the photoelectron spectrum, without spin–orbit coupling, though beyond about 20 eV a real band often breaks up into satellites. Levels that DFT puts deeper than 40 eV only keep DFT's energies, and are marked so. A level's make-up is Löwdin's, in the free atoms' orbitals. Each spin has levels of its own, which only roughly stand for the ion's multiplets.", "dipole_and_polarisability": "ωB97M-V without its VV10 term, in PySCF, with all electrons in x2c-TZVPPall and diffuse functions. The polarisability is the electronic part alone, from the dipole in small static fields."}, "checks_against_measurements": ["On 13 measured peak cross sections of main-group molecules (etchants, CO2 and halides of Si, Ga, Ge and Sn), BEB on Hartree–Fock's levels is off by a mean of 1.54 Å² (20.6%), and it misses the limits that were set beforehand (20% in values, 50% in their differences, and 85% of those with the right sign). Its mean signed error is -9.8%, and its largest is 3.71 Å². Its differences between related molecules are 38% off, and 10 of the 11 that are clearly not zero have the right sign. On those 13, BEB on G₀W₀'s levels is off by 22.7%, and misses the limits too. On 7 more (alcohols, oxides of nitrogen and C2H2), which are too few to judge, the two are off by 12.5% and 20.6%, or 16.1% and 19.5% with a rough value for SiMe4.", "The rates, and the cross sections away from the peak, aren't checked.", "On 240 measured photoelectron bands up to 20 eV, of 50 small closed-shell molecules with no metal (matched in order), G₀W₀ is off by a mean of 0.24 eV (1.6%) and at most 1.0 eV, which passes the limit of 3% that was set beforehand. On 58 measured first bands of closed shells, many with heavy atoms, G₀W₀ is off by a mean of 0.15 eV (1.3%) and at most 0.5 eV, which passes the limit of 3% that was set beforehand. Radicals' aren't checked.", "On 16 measured polarisabilities (of hydrides, halides, three metallocenes and OsO4), ωB97M-V is off by a mean of 0.31 Å³ (3.6%), which passes the limit of 6% that was set beforehand, as do its trends. It had no case like this one, so this counts as unchecked."], "vertical_ionisation_energy_eV": {"ωB97M-V": 8.92, "PBE0-D3(BJ)": 8.92, "r²SCAN-D4": 8.95, "B2GP-PLYP-D3(BJ)": 8.95, "CCSD(T)": 8.96}, "Hartree–Fock_orbitals_[binding_eV,kinetic_eV,electrons]": [[9.6, 14.1, 1, "moved to the ionisation energy"], [12.3, 45.9, 1], [12.6, 12.6, 1], [12.6, 46.3, 1], [13.1, 12.8, 1], [17.2, 24.8, 1], [17.4, 94.3, 2], [17.8, 90.5, 4], [18.3, 25.8, 1], [19.0, 84.7, 4], [21.9, 58.3, 2], [21.9, 75.1, 4], [25.9, 77.9, 2], [44.0, 105.5, 4], [46.5, 91.9, 2], [312.4, 436.5, 2], [716.4, 1013.4, 6]], "BEB_cross_section_Å²": {"10 eV": 0.145, "12 eV": 0.409, "15 eV": 1.12, "20 eV": 2.46, "30 eV": 5.06, "50 eV": 7.46, "70 eV": 8.22, "100 eV": 8.32, "200 eV": 7.07, "500 eV": 4.43, "1000 eV": 2.77}, "its_peak": {"eV": 88, "Å²": 8.36}, "BEB_rate_coefficient_for_Maxwellian_electrons_m³_per_s": {"kT = 2 eV": {"value": 2.3e-16, "with_the_methods'_highest_and_lowest_ionisation_energies": [2.2e-16, 2.3e-16]}, "kT = 3 eV": {"value": 1.6e-15, "with_the_methods'_highest_and_lowest_ionisation_energies": [1.6e-15, 1.6e-15]}, "kT = 5 eV": {"value": 9.8e-15, "with_the_methods'_highest_and_lowest_ionisation_energies": [9.7e-15, 9.8e-15]}, "kT = 10 eV": {"value": 5.1e-14, "with_the_methods'_highest_and_lowest_ionisation_energies": [5.1e-14, 5.2e-14]}}, "on_G₀W₀'s_levels": {"G₀W₀_levels_[binding_eV,kinetic_eV,electrons,make-up]": [[9.1, 16.2, 1, "67% Sn 5p"], [11.4, 52.4, 1, "35% F 2p, 22% Sn 5p"], [11.7, 51.8, 1, "35% F 2p, 21% Sn 5p"], [12.2, 13.8, 1, "61% H 1s, 34% Sn 5p"], [12.6, 14.1, 1, "62% H 1s, 33% Sn 5p"], [15.0, 96.3, 2, "100% F 2p"], [15.6, 91.1, 4, "97% F 2p"], [16.2, 31.7, 1, "36% Sn 5s, 30% H 1s"], [16.6, 84.8, 4, "99% F 2p"], [16.7, 34.0, 1, "36% Sn 5s, 32% F 2p"], [19.5, 42.7, 1, "40% F 2p, 29% C 2p"], [19.5, 62.1, 2, "61% F 2p, 22% C 2p"], [19.8, 77.1, 3, "75% F 2p"], [23.1, 80.7, 2, "55% F 2p, 20% C 2s"], [37.8, 105.9, 4, "83% F 2s"], [40.3, 90.3, 2, "69% F 2s"], [286.0, 436.0, 2, "100% C 1s", "DFT's"], [674.6, 1012.8, 6, "100% F 1s", "DFT's"]], "BEB_cross_section_Å²": {"10 eV": 0.102, "12 eV": 0.368, "15 eV": 1.17, "20 eV": 2.92, "30 eV": 5.94, "50 eV": 8.59, "70 eV": 9.4, "100 eV": 9.47, "200 eV": 8.01, "500 eV": 5.0, "1000 eV": 3.11}, "its_peak": {"eV": 86, "Å²": 9.53}, "BEB_rate_coefficient_for_Maxwellian_electrons_m³_per_s": {"kT = 2 eV": 2.2e-16, "kT = 3 eV": 1.7e-15, "kT = 5 eV": 1.1e-14, "kT = 10 eV": 6e-14}, "agreement": "Its first level, at 9.14 eV, is 2% above ωB97M-V's vertical ionisation energy without its spin–orbit shift. Its peak is 14% above that on Hartree–Fock's levels, and its rate at kT = 3 eV is 7% above theirs."}, "in_ωB97M-V": {"dipole_moment_D": 2.55, "mean_polarisability_Å³": 8.84}, "atoms_in_ωB97X-D3(BJ)_Å": "Sn 0.000 0.000 0.000; H 1.543 -0.164 0.716; H -0.778 1.430 0.521; F -0.719 -2.877 0.423; C -1.213 -1.671 0.781; F -1.264 -1.660 2.135; F -2.491 -1.628 0.346", "run_times": ["ωB97X-D3(BJ) relaxations of a neutral species, with its vibrations, and its single points in four functionals and with spin–orbit coupling, and its ions at that structure, its Hartree–Fock orbitals and its dipole in small fields, in PySCF (7 atoms): 671 s on 4 vCPUs (AMD EPYC).", "ωB97X-D3(BJ) single points of a neutral and its cation, with the neutral's Hartree–Fock orbitals and G0W0 levels, in PySCF (7 atoms): 75 s on 4 vCPUs (Intel Xeon)."]}